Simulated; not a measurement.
{"material": "amorphous Si₆₇H₂₅C₈ at 2.216 g/cm³", "nominal_atomic_percent": {"C": 8.0, "H": 25.0, "Si": 67.0}, "how_its_cells_were_made": "Learned potentials (NEPs) cooled 6 melts of about 120 atoms (starting temperature 2100 to 3100 K) at 4.7 to 98 K/ps, at the stated density. Of several coolings of each, the amorphous one of lowest energy was annealed by the learned potential PET-MAD. The amorphous ones were 6 from NEP89. VASP, in r²SCAN+rVV10 without spin, then relaxed each glass's atoms at 0 K. Springs hindered gas molecules from forming while it was hot. The density is an input. So fast a quench leaves far more dangling bonds than a real film has, and the composition may really crystallise or unmix.", "caution": "Some of these results are doubtful; see the notes after them.", "remarks": ["Some of these results are doubtful; see the notes after them."], "cell": "Number 4 of 6. One cell's values scatter about the glass's.", "atoms_in_the_cell": {"C": 10, "H": 30, "Si": 81}, "structure": {"method": "A learned potential's quench, last relaxed in r²SCAN+rVV10 by our DFT code.", "cubic_cell_side_angstrom": 12.203, "positions_angstrom": {"C": [[9.3, 0.89, 5.16], [9.57, 8.21, 3.56], [7.17, 10.81, 11.66], [7.79, 2.14, 11.56], [9.91, 4.63, 0.68], [7.86, 10.25, 5.05], [10.99, 5.2, 0.1], [10.88, 10.85, 4.3], [10.88, 7.92, 2.84], [8.84, 0.54, 3.71]], "H": [[11.68, 7.73, 3.56], [8.77, 8.41, 2.85], [4.97, 10.22, 0.33], [8.55, 2.59, 12.19], [9.01, 10.42, 2.39], [7.72, 10.58, 6.08], [7.92, 2.56, 10.56], [5.71, 12.08, 1.39], [9.36, 1.98, 5.32], [8.93, 5.03, 0.43], [5.91, 7.71, 5.85], [9.27, 7.31, 4.12], [6.91, 9.87, 12.14], [6.25, 11.33, 11.39], [8.39, 6.78, 1.32], [9.46, 8.57, 0.07], [5.08, 10.69, 3.79], [10.9, 11.7, 10.24], [11.19, 8.77, 2.22], [7.97, 1.06, 11.52], [7.19, 9.38, 4.92], [10.82, 6.06, 11.65], [8.79, 11.7, 7.49], [9.67, 11.39, 12.06], [6.92, 11.11, 2.59], [10.8, 7.04, 2.19], [11.82, 10.33, 4.09], [8.58, 0.53, 5.91], [7.46, 1.47, 1.66], [7.72, 11.4, 0.18]], "Si": [[10.85, 11.76, 0.67], [2.75, 2.28, 9.49], [7.73, 3.72, 7.71], [5.52, 0.69, 4.81], [11.03, 0.16, 5.39], [1.96, 6.58, 0.38], [6.67, 9.35, 8.57], [1.28, 6.21, 6.82], [4.56, 7.69, 5.2], [11.17, 2.53, 10.42], [8.23, 7.79, 7.71], [2.08, 6.91, 2.76], [10.13, 3.19, 1.84], [5.35, 5.42, 7.15], [4.36, 3.78, 5.96], [0.6, 4.72, 0.14], [1.4, 4.79, 3.46], [2.1, 4.36, 5.71], [5.38, 7.81, 1.92], [0.13, 1.9, 4.63], [4.27, 6.26, 3.32], [6.02, 4.95, 0.43], [5.08, 2.23, 9.97], [11.89, 9.05, 10.34], [6.04, 2.59, 12.08], [10.25, 8.63, 6.82], [3.0, 10.59, 9.1], [10.18, 4.83, 5.2], [8.9, 6.7, 9.69], [5.03, 11.04, 8.02], [10.74, 5.58, 8.59], [6.17, 2.28, 6.41], [12.17, 12.07, 7.49], [7.19, 6.33, 2.08], [4.62, 9.28, 3.55], [2.14, 1.07, 7.44], [3.45, 8.72, 10.41], [5.49, 7.77, 9.8], [11.37, 1.77, 0.48], [2.31, 9.27, 3.33], [4.85, 3.96, 3.7], [1.44, 7.51, 10.52], [9.64, 8.64, 10.79], [11.17, 6.55, 6.46], [11.87, 0.48, 9.69], [0.86, 5.73, 9.09], [0.97, 3.7, 10.23], [7.32, 11.63, 3.91], [10.78, 3.59, 7.25], [8.15, 10.42, 10.1], [8.01, 5.37, 4.29], [8.42, 0.17, 8.77], [1.9, 0.8, 3.69], [6.16, 0.82, 8.43], [4.03, 9.08, 0.39], [6.79, 5.94, 10.59], [9.49, 2.34, 8.73], [2.82, 0.13, 0.39], [11.49, 3.8, 3.59], [9.97, 11.49, 2.81], [2.86, 7.89, 6.78], [4.82, 1.05, 1.17], [3.57, 4.68, 9.69], [7.52, 5.87, 6.53], [3.65, 4.96, 12.19], [4.0, 6.72, 8.42], [2.14, 3.68, 1.51], [2.19, 10.21, 1.23], [8.29, 2.04, 2.75], [2.1, 10.89, 5.03], [0.45, 10.56, 11.93], [11.84, 9.78, 8.1], [9.61, 9.58, 4.84], [3.92, 11.86, 6.14], [5.95, 4.3, 9.17], [1.81, 12.03, 10.52], [1.31, 1.49, 1.47], [1.75, 9.88, 7.19], [0.74, 2.78, 6.65], [4.08, 1.76, 3.29], [7.02, 3.32, 4.23]]}}, "density": {"method": "It's an input.", "g_per_cm3": 2.22}, "pressure": {"method": "The static pressure at that density, in r²SCAN+rVV10 by our DFT code.", "known_error": "It was within 1.5 GPa of VASP's in 19 films. It depends on the quench, and isn't a prediction of a deposited film's stress.", "gpa": 2.1}, "thermal_conductivity": {"method": "Calculated by the harmonic theory of Allen and Feldman, in r²SCAN+rVV10 without spin, by our plane-wave PAW DFT code. That relaxed the cell's atoms again at its volume, to 0.003 eV/Å, and found its force constants by perturbation theory, at 500 eV and the k-point (¼, ¼, ¼). They were interpolated to 4×4×4 wavevectors. The long-ranged forces of the Born charges are left out in this cell, where the filled and empty levels at that k-point, which may be a defect's, lie within 0.5 eV, and the levels there are smeared by 0.05 eV. A mode's diffusivity sums its couplings to the others by the heat flux, and we gave that sum's delta function a Gaussian's standard deviation of 1.1 meV, which is four spacings of the lower half of the modes. The modes have Bose–Einstein statistics, and the structure is frozen at every temperature. Anharmonicity, the long free paths of sound waves, any electrons' heat and a film's interfaces are left out.", "known_error": "It failed its check, and can read far too low. For 17 films of silicon nitride, silicon and carbon at room temperature, it gave a median 0.7 of the measured value, and 0.4 to 1.0 for eight in ten. It told them apart no better than one constant does. Hydrogenated silicon came out at a third of the measured value, and a bulk diamond-like carbon at under a tenth. Three carbon films read 0.8 to 1.5 at room temperature, and 0.4 to 0.9 at 100 K.", "cautions": ["Some of these results are doubtful; see the notes after them."], "at_300_k_w_per_m_k": 0.598, "along_x_y_and_z_at_300_k_w_per_m_k": [0.62, 0.593, 0.582], "by_temperature_w_per_m_k": {"100 K": 0.367, "150 K": 0.475, "200 K": 0.537, "250 K": 0.575, "300 K": 0.598, "400 K": 0.625, "500 K": 0.638, "600 K": 0.646}, "notes_on_the_results": {"cautions": ["In this cell, halving or doubling the Gaussian changes the value at 100 K by 11%."]}}, "notes_on_the_results": {"caution": ["Some or all of this glass's cells have partly unmixed, into domains about as wide as a cell. So the values can depend on the cell's size, and needn't be a uniform glass's."], "remarks": ["The cells together hold free molecules, which a real film might lose: 1 C2H6, 7 CH4."]}, "run_times": ["r²SCAN+rVV10 relaxation, perturbation theory and Allen–Feldman sums in our DFT code (121 atoms): 1,607 s on 16 vCPUs (AMD EPYC)."]}